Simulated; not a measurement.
{"formula": "AgAu2Sn4", "space_group": "C2/m", "property": "orbital make-up of the electronic states", "method": {"name": "r²SCAN, with Löwdin's projections of the states", "program": "our DFT code", "known_error": "In our tests on 61 crystals, our DFT code and VASP agreed within 0.05 eV on a centre and 1 point on a share nine times in ten, but another choice of orbitals often changes a share by 10 to 60% of itself, and typically moves a centre by 0.1 eV, or by 0.3 for an early metal's d and 0.7 for a metal's p."}, "notes": ["Our DFT code projects the states on free atoms' orbitals, made orthogonal by Löwdin's method, and our own script averages over energy, so counts and shares are approximate.", "A shell's centre is the mean energy of the middle 80% of its filled states, over all its element's atoms, and its marks are the means around their 10% and 90% points. Its count includes its share of the bonds, so a formally empty shell has one too.", "Energies are from the Fermi level, and states are counted down to −12 eV, or −17 for Sn 5s and Sn 5p. A shell may have gaps between its marks, so its centre is a mean and needn't be a level. Weight in a distant band can pull a mark far out, and the centre too.", "Densities of states are of both spins, and are converged to about 5%, except beside narrow peaks and in dips. Those at the Fermi level are averaged over about 0.1 eV, so beside a steep edge they take in its tail.", "The rest of the states lies in shells that aren't named, such as most elements' outer s, or in no orbital, as between the atoms. Most metals' empty p shells aren't projected on, so their neighbours' counts and shares take in part of that weight.", "These states are calculated without spin–orbit coupling, which would split Au 5d and Sn 5p.", "The remaining notes are on the crystal's structure and ground state.", "r²SCAN puts grey tin, the reference for Sn, about 0.1 eV per atom too far below white tin, the metal (against the real difference in Mehl et al., arXiv:2010.07168). So a metal's formation energy can be about 0.1 eV too high for each Sn atom, as our fit to measured intermetallics also finds, with a wide scatter. That changes its energy above the hull only where elemental Sn is a competing phase."], "structure": {"cell": {"a": 12.999, "b": 4.355, "c": 7.04, "beta": 121.72}, "sites": [["Ag", "2a", 0, 0, 0], ["Au", "4i", 0.2584, 0, 0.2755], ["Sn", "4i", 0.1112, 0, 0.474], ["Sn", "4i", 0.3663, 0, 0.0273]], "relaxed_in": "r²SCAN", "starting_structure": "a calculated one from the Alexandria database"}, "values": {"filled_shells": {"Ag 4d": {"electrons_per_atom": 9.7, "centre_eV": -5.53, "lower_mark_eV": -6.5, "upper_mark_eV": -4.3}, "Au 5d": {"electrons_per_atom": 9.6, "centre_eV": -5.2, "lower_mark_eV": -6.5, "upper_mark_eV": -4.0}, "Sn 5s": {"electrons_per_atom": 1.7, "centre_eV": -7.05, "lower_mark_eV": -9.6, "upper_mark_eV": -2.1}, "Sn 5p": {"electrons_per_atom": 2.6, "centre_eV": -3.09, "lower_mark_eV": -7.1, "upper_mark_eV": -0.6}}, "states_at_the_fermi_level_per_eV_per_atom": 0.35, "mean_states_per_eV_per_atom_in_ranges_from_the_fermi_level": {"−1.5 to 0 eV": 0.42, "−0.3 to 0 eV": 0.36, "0 to 0.3 eV": 0.38, "0 to 1.5 eV": 0.39}, "shares_at_the_fermi_level_percent": {"Sn 5p": 71, "Sn 5s": 11, "Au 5d": 6, "Ag 4d": 2, "the rest": 10}, "states_at_the_fermi_level_per_eV_per_atom_of_its_element": {"Ag 4d": 0.06, "Au 5d": 0.075, "Sn 5s": 0.066, "Sn 5p": 0.43}}, "ground_state": {"method": "r²SCAN", "program": "our DFT code", "energy_above_hull_meV_per_atom": 42, "magnetic_order": "none"}, "notes_on_the_results": {"notes": ["Within 1.5 eV of the Fermi level the density of states, per eV and atom and averaged over about 0.1 eV, is highest (0.49) at −0.95 eV. Within 1.5 eV of the Fermi level it is lowest (0.35) at the Fermi level."]}, "run_times": {"this_property": ["Our DFT code, r²SCAN single point with density of states (7 atoms, 10×10×10 k-mesh, 18×18×18 k-mesh for the density of states): 2.1 min on 16 vCPUs (Intel Xeon)."]}}